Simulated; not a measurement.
{"formula": "ZnSnP2", "space_group": "I-42d", "property": "permittivity and refractive index", "units": {}, "notes": ["The starting structure is a calculated one from the Materials Project, with 8 atoms in the primitive cell.", "A method without structure_from relaxed the crystal itself. Its time sums all of its runs on this crystal, with any search of magnetic orders. A method with structure_from starts from that ground state, whose runs its time leaves out, and so does one with relaxed_again_from, which then relaxes the crystal by its own method. Runs on elements and free atoms, which many crystals share, are mostly left out too. Machines differ, so like runs' times can differ severalfold. K-points are counted before symmetry."], "notes_on_several_methods": [{"methods": ["B3LYP", "HSE06 in our DFT code, on the structure from HSE06", "HSE06+D3", "HSEsol", "PBE0", "r²SCAN0", "r²SCANh"], "note": "The force constants come from a coarser k-mesh than usual, and are corrected by the change that r²SCAN shows between the two."}], "caution": "Some of these results are doubtful; see the notes after them.", "calculated": {"the local density approximation": [{"method": "LDA", "program": "our DFT code", "structure_from": "LDA", "calculation": "the dielectric response", "qualified_as": {"refractive index": "of the electrons alone, at long wavelengths", "birefringence": "of the electrons alone, at long wavelengths; in size"}, "caution": "Some of these results are doubtful; see the notes after them.", "values": {"static permittivity": 14.7, "electronic permittivity": 12.7, "refractive index": 3.56, "birefringence": 0.0114}, "details": {"static permittivity": "a mean over directions, with 14.6 along a and 14.8 along c of the calculated I-42d cell", "electronic permittivity": "a mean over directions, with 12.7 along a and 12.6 along c of the calculated I-42d cell", "refractive index": "a mean over directions, with 3.56 along a and 3.55 along c of the calculated I-42d cell"}, "vCPU_hours": 1.7, "longest_run": "Our DFT code, LDA DFPT Γ-point phonons, permittivity and Born charges with their ground state (8 atoms, 147 k-points, 3,072-point non-uniform k-mesh for the field's response in a reduced basis): 6.2 min on 16 vCPUs (AMD EPYC)", "notes_on_the_results": {"notes": ["In LDA, whose gaps are usually too narrow, the least direct gap is only 0.81 eV, so the index and the figures that follow from it may be too large."]}}], "GGAs": [{"method": "PBE", "program": "our DFT code", "structure_from": "PBE", "calculation": "the dielectric response", "qualified_as": {"refractive index": "of the electrons alone, at long wavelengths", "birefringence": "of the electrons alone, at long wavelengths; in size"}, "caution": "Some of these results are doubtful; see the notes after them.", "values": {"static permittivity": 15.0, "electronic permittivity": 12.5, "refractive index": 3.54, "birefringence": 0.00601}, "details": {"static permittivity": "a mean over directions, with 14.9 along a and 15.1 along c of the calculated I-42d cell", "electronic permittivity": "a mean over directions, with 12.5 along a and 12.6 along c of the calculated I-42d cell", "refractive index": "a mean over directions, with 3.54 along a and 3.55 along c of the calculated I-42d cell"}, "vCPU_hours": 5.4, "longest_run": "Our DFT code, PBE DFPT Γ-point phonons, permittivity and Born charges with their ground state (8 atoms, 200 k-points, 5,280-point non-uniform k-mesh for the field's response in a reduced basis): 10 min on 32 vCPUs (AMD EPYC)", "notes_on_the_results": {"notes": ["In PBE, whose gaps are usually too narrow, the least direct gap is only 0.68 eV, so the index and the figures that follow from it may be too large."]}}, {"method": "PBEsol", "program": "our DFT code", "structure_from": "PBEsol", "calculation": "the dielectric response", "qualified_as": {"refractive index": "of the electrons alone, at long wavelengths", "birefringence": "of the electrons alone, at long wavelengths; in size"}, "caution": "Some of these results are doubtful; see the notes after them.", "values": {"static permittivity": 14.7, "electronic permittivity": 12.5, "refractive index": 3.54, "birefringence": 0.0045}, "details": {"static permittivity": "a mean over directions, with 14.6 along a and 14.8 along c of the calculated I-42d cell"}, "vCPU_hours": 1.4, "longest_run": "Our DFT code, PBEsol DFPT Γ-point phonons, permittivity and Born charges with their ground state (8 atoms, 200 k-points, 2,880-point non-uniform k-mesh for the field's response in a reduced basis): 5.3 min on 16 vCPUs (AMD EPYC)", "notes_on_the_results": {"notes": ["In PBEsol, whose gaps are usually too narrow, the least direct gap is only 0.80 eV, so the index and the figures that follow from it may be too large."]}}, {"method": "PBEsol", "program": "our DFT code", "structure_from": "r²SCAN", "calculation": "the electrons' response", "qualified_as": {"electronic permittivity": "on the structure from r²SCAN", "refractive index": "on the structure from r²SCAN, of the electrons alone, at long wavelengths", "birefringence": "on the structure from r²SCAN, of the electrons alone, at long wavelengths; in size"}, "values": {"electronic permittivity": 12.6, "refractive index": 3.54, "birefringence": 0.00361}, "details": {"refractive index": "a mean over directions, with 3.54 along a and 3.55 along c of the calculated I-42d cell"}, "vCPU_hours": 5.8, "longest_run": "Our DFT code, PBEsol DFPT permittivity and Born charges with their ground state (8 atoms, 600 k-points, 4,752-point non-uniform k-mesh for the field's response in a reduced basis): 11 min on 32 vCPUs (Intel Xeon)"}, {"method": "revPBE", "program": "our DFT code", "structure_from": "revPBE", "calculation": "the dielectric response", "qualified_as": {"refractive index": "of the electrons alone, at long wavelengths", "birefringence": "of the electrons alone, at long wavelengths; in size"}, "caution": "Some of these results are doubtful; see the notes after them.", "values": {"static permittivity": 15.0, "electronic permittivity": 12.4, "refractive index": 3.52, "birefringence": 0.0124}, "details": {"static permittivity": "a mean over directions, with 14.9 along a and 15.2 along c of the calculated I-42d cell", "electronic permittivity": "a mean over directions, with 12.4 along a and 12.5 along c of the calculated I-42d cell", "refractive index": "a mean over directions, with 3.52 along a and 3.53 along c of the calculated I-42d cell"}, "vCPU_hours": 3.5, "longest_run": "Our DFT code, revPBE DFPT Γ-point phonons, permittivity and Born charges with their ground state (8 atoms, 200 k-points, 5,280-point non-uniform k-mesh for the field's response in a reduced basis): 6.6 min on 32 vCPUs (AMD EPYC)", "notes_on_the_results": {"notes": ["In revPBE, whose gaps are usually too narrow, the least direct gap is only 0.67 eV, so the index and the figures that follow from it may be too large."]}}, {"method": "RPBE", "program": "our DFT code", "structure_from": "RPBE", "calculation": "the dielectric response", "qualified_as": {"refractive index": "of the electrons alone, at long wavelengths", "birefringence": "of the electrons alone, at long wavelengths; in size"}, "caution": "Some of these results are doubtful; see the notes after them.", "values": {"static permittivity": 15.0, "electronic permittivity": 12.4, "refractive index": 3.51, "birefringence": 0.0151}, "details": {"static permittivity": "a mean over directions, with 14.9 along a and 15.2 along c of the calculated I-42d cell", "electronic permittivity": "a mean over directions, with 12.3 along a and 12.4 along c of the calculated I-42d cell", "refractive index": "a mean over directions, with 3.51 along a and 3.52 along c of the calculated I-42d cell"}, "vCPU_hours": 6.2, "longest_run": "Our DFT code, RPBE DFPT Γ-point phonons, permittivity and Born charges with their ground state (8 atoms, 200 k-points, 5,280-point non-uniform k-mesh for the field's response in a reduced basis): 12 min on 32 vCPUs (Intel Xeon)", "notes_on_the_results": {"notes": ["In RPBE, whose gaps are usually too narrow, the least direct gap is only 0.65 eV, so the index and the figures that follow from it may be too large."]}}], "GGAs with dispersion forces": [{"method": "PBE+D3", "program": "our DFT code", "structure_from": "PBE+D3", "calculation": "the dielectric response", "qualified_as": {"refractive index": "of the electrons alone, at long wavelengths", "birefringence": "of the electrons alone, at long wavelengths; in size"}, "caution": "Some of these results are doubtful; see the notes after them.", "values": {"static permittivity": 14.3, "electronic permittivity": 12.1, "refractive index": 3.48, "birefringence": 0.00187}, "details": {"static permittivity": "a mean over directions, with 14.2 along a and 14.4 along c of the calculated I-42d cell", "refractive index": "a mean over directions, with 3.48 along a and 3.47 along c of the calculated I-42d cell"}, "vCPU_hours": 3.0, "longest_run": "Our DFT code, PBE+D3 DFPT permittivity and Born charges with their ground state (8 atoms, 600 k-points, 3,024-point non-uniform k-mesh for the field's response in a reduced basis): 10 min on 16 vCPUs (AMD EPYC)", "notes_on_the_results": {"notes": ["In PBE+D3, whose gaps are usually too narrow, the least direct gap is only 0.86 eV, so the index and the figures that follow from it may be too large."]}}, {"method": "revPBE+D3", "program": "our DFT code", "structure_from": "revPBE+D3", "calculation": "the dielectric response", "qualified_as": {"refractive index": "of the electrons alone, at long wavelengths", "birefringence": "of the electrons alone, at long wavelengths; in size"}, "caution": "Some of these results are doubtful; see the notes after them.", "values": {"static permittivity": 13.7, "electronic permittivity": 11.6, "refractive index": 3.4, "birefringence": 0.00195}, "details": {"static permittivity": "a mean over directions, with 13.6 along a and 13.9 along c of the calculated I-42d cell"}, "vCPU_hours": 1.0, "longest_run": "Our DFT code, revPBE+D3 DFPT Γ-point phonons, permittivity and Born charges with their ground state (8 atoms, 147 k-points, 3,072-point non-uniform k-mesh for the field's response in a reduced basis): 3.8 min on 16 vCPUs (AMD EPYC)", "notes_on_the_results": {"notes": ["In revPBE+D3, whose gaps are usually too narrow, the least direct gap is only 1.03 eV, so the index and the figures that follow from it may be too large."]}}], "meta-GGAs": [{"method": "r²SCAN", "program": "our DFT code", "structure_from": "r²SCAN", "calculation": "the dielectric response", "qualified_as": {"refractive index": "of the electrons alone, at long wavelengths", "birefringence": "of the electrons alone, at long wavelengths; in size"}, "caution": "Some of these results are doubtful; see the notes after them.", "values": {"static permittivity": 12.8, "electronic permittivity": 10.6, "refractive index": 3.25, "birefringence": 0.00395}, "details": {"static permittivity": "a mean over directions, with 12.7 along a and 13 along c of the calculated I-42d cell"}, "vCPU_hours": 3.8, "longest_run": "Our DFT code, r²SCAN DFPT permittivity and Born charges with their ground state (8 atoms, 600 k-points, 1,152-point non-uniform k-mesh for the field's response in a reduced basis): 11 min on 16 vCPUs (Intel Xeon)", "notes_on_the_results": {"notes": ["In r²SCAN, whose gaps are usually too narrow, the least direct gap is only 1.25 eV, so the index and the figures that follow from it may be too large."]}}, {"method": "r²SCAN", "program": "VASP 6.6.1", "structure_from": "r²SCAN", "calculation": "the dielectric response", "qualified_as": {"refractive index": "of the electrons alone, at long wavelengths", "birefringence": "of the electrons alone, at long wavelengths; in size"}, "notes": ["VASP calculated the response to a field from finite fields, and the vibrations at Γ from displacements in r²SCAN, for the crystal as our DFT code relaxed it."], "values": {"static permittivity": 12.8, "electronic permittivity": 10.5, "refractive index": 3.24, "birefringence": 0.0105}, "details": {"static permittivity": "a mean over directions, with 12.7 along a and 12.9 along c of the calculated I-42d cell", "electronic permittivity": "a mean over directions, with 10.4 along a and 10.5 along c of the calculated I-42d cell", "refractive index": "a mean over directions, with 3.23 along a and 3.24 along c of the calculated I-42d cell"}}, {"method": "r²SCAN", "program": "our DFT code", "structure_from": "r²SCAN+rVV10", "calculation": "the dielectric response", "qualified_as": {"refractive index": "of the electrons alone, at long wavelengths", "birefringence": "of the electrons alone, at long wavelengths; in size"}, "caution": "Some of these results are doubtful; see the notes after them.", "values": {"electronic permittivity": 10.5, "refractive index": 3.24, "birefringence": 0.00129}, "vCPU_hours": 2.4, "longest_run": "Our DFT code, r²SCAN DFPT permittivity and Born charges with their ground state (8 atoms, 600 k-points, 1,152-point non-uniform k-mesh for the field's response in a reduced basis): 5.1 min on 16 vCPUs (AMD EPYC)", "time_is_shared_with": ["r²SCAN+rVV10"], "notes_on_the_results": {"notes": ["In r²SCAN, whose gaps are usually too narrow, the least direct gap is only 1.28 eV, so the index and the figures that follow from it may be too large."]}}, {"method": "r²SCAN", "program": "our DFT code", "structure_from": "r²SCAN+D4", "calculation": "the dielectric response", "qualified_as": {"refractive index": "of the electrons alone, at long wavelengths", "birefringence": "of the electrons alone, at long wavelengths; in size"}, "caution": "Some of these results are doubtful; see the notes after them.", "values": {"electronic permittivity": 10.5, "refractive index": 3.24, "birefringence": 0.00165}, "vCPU_hours": 2.0, "longest_run": "Our DFT code, r²SCAN DFPT permittivity and Born charges with their ground state (8 atoms, 600 k-points, 1,152-point non-uniform k-mesh for the field's response in a reduced basis): 5.4 min on 16 vCPUs (AMD EPYC)", "time_is_shared_with": ["r²SCAN+D4"], "notes_on_the_results": {"notes": ["In r²SCAN, whose gaps are usually too narrow, the least direct gap is only 1.31 eV, so the index and the figures that follow from it may be too large."]}}, {"method": "r²SCAN with independent particles and r²SCAN's gap", "program": "our DFT code", "structure_from": "r²SCAN", "calculation": "an absorption spectrum", "qualified_as": {"electronic permittivity": "a mean over directions", "refractive index": "at long wavelengths; a mean over directions", "birefringence": "at long wavelengths; in size"}, "values": {"electronic permittivity": 10.8, "refractive index": 3.29, "birefringence": 0.0239}, "vCPU_hours": 0.14, "longest_run": "Our DFT code, r²SCAN single point with independent-particle optics (8 atoms, 5×5×5 k-mesh, 35 empty bands): 1.8 min on 4 vCPUs (Intel Xeon)"}, {"method": "r²SCAN with spin–orbit coupling", "program": "our DFT code", "structure_from": "r²SCAN", "calculation": "an absorption spectrum with spin–orbit coupling", "qualified_as": {"electronic permittivity": "by independent particles and with the shift to HSE06's gap; a mean over directions", "refractive index": "by independent particles and with the shift to HSE06's gap, at long wavelengths; a mean over directions", "birefringence": "by independent particles and with the shift to HSE06's gap, at long wavelengths; in size"}, "values": {"electronic permittivity": 9.89, "refractive index": 3.14, "birefringence": 0.0217}, "vCPU_hours": 12, "longest_run": "Our DFT code, r²SCAN+SOC single point with independent-particle optics (8 atoms, 5×5×5 k-mesh, 25×25×25 k-mesh for the optics, 70 empty bands): 20 min on 32 vCPUs (Intel Xeon)"}, {"method": "r²SCAN+D3", "program": "our DFT code", "structure_from": "r²SCAN+D3", "calculation": "the dielectric response", "qualified_as": {"refractive index": "of the electrons alone, at long wavelengths", "birefringence": "of the electrons alone, at long wavelengths; in size"}, "caution": "Some of these results are doubtful; see the notes after them.", "values": {"static permittivity": 12.6, "electronic permittivity": 10.5, "refractive index": 3.24, "birefringence": 0.00154}, "details": {"static permittivity": "a mean over directions, with 12.5 along a and 12.8 along c of the calculated I-42d cell", "refractive index": "a mean over directions, with 3.23 along a and 3.24 along c of the calculated I-42d cell"}, "vCPU_hours": 1.8, "longest_run": "Our DFT code, r²SCAN+D3 DFPT Γ-point phonons, permittivity and Born charges with their ground state (8 atoms, 147 k-points, 1,560-point non-uniform k-mesh for the field's response in a reduced basis): 6.7 min on 16 vCPUs (AMD EPYC)", "notes_on_the_results": {"notes": ["In r²SCAN+D3, whose gaps are usually too narrow, the least direct gap is only 1.33 eV, so the index and the figures that follow from it may be too large."]}}, {"method": "r²SCAN+D4", "program": "our DFT code", "structure_from": "r²SCAN+D4", "calculation": "the dielectric response", "caution": "Some of these results are doubtful; see the notes after them.", "values": {"static permittivity": 12.7}, "details": {"static permittivity": "a mean over directions, with 12.6 along a and 12.8 along c of the calculated I-42d cell"}, "vCPU_hours": 2.0, "longest_run": "Our DFT code, r²SCAN DFPT permittivity and Born charges with their ground state (8 atoms, 600 k-points, 1,152-point non-uniform k-mesh for the field's response in a reduced basis): 5.4 min on 16 vCPUs (AMD EPYC)", "time_is_shared_with": ["r²SCAN"], "notes_on_the_results": {"notes": ["In r²SCAN, whose gaps are usually too narrow, the least direct gap is only 1.31 eV, so the index and the figures that follow from it may be too large."]}}, {"method": "r²SCAN+rVV10", "program": "our DFT code", "structure_from": "r²SCAN+rVV10", "calculation": "the dielectric response", "caution": "Some of these results are doubtful; see the notes after them.", "values": {"static permittivity": 12.7}, "details": {"static permittivity": "a mean over directions, with 12.6 along a and 12.8 along c of the calculated I-42d cell"}, "vCPU_hours": 2.4, "longest_run": "Our DFT code, r²SCAN DFPT permittivity and Born charges with their ground state (8 atoms, 600 k-points, 1,152-point non-uniform k-mesh for the field's response in a reduced basis): 5.1 min on 16 vCPUs (AMD EPYC)", "time_is_shared_with": ["r²SCAN"], "notes_on_the_results": {"notes": ["In r²SCAN, whose gaps are usually too narrow, the least direct gap is only 1.28 eV, so the index and the figures that follow from it may be too large."]}}], "hybrid functionals": [{"method": "B3LYP", "program": "our DFT code", "structure_from": "B3LYP", "calculation": "the dielectric response", "qualified_as": {"refractive index": "of the electrons alone, at long wavelengths", "birefringence": "of the electrons alone, at long wavelengths; in size"}, "caution": "Some of these results are doubtful; see the notes after them.", "values": {"static permittivity": 12.6, "electronic permittivity": 10.1, "refractive index": 3.17, "birefringence": 0.0184}, "details": {"static permittivity": "a mean over directions, with 12.6 along a and 12.7 along c of the calculated I-42d cell", "electronic permittivity": "a mean over directions, with 10 along a and 10.2 along c of the calculated I-42d cell", "refractive index": "a mean over directions, with 3.17 along a and 3.19 along c of the calculated I-42d cell"}, "vCPU_hours": 19, "longest_run": "Our DFT code, B3LYP DFPT permittivity and Born charges with their ground state (8 atoms, 6×6×6 k-mesh): 15 min on 32 vCPUs (Intel Xeon)"}, {"method": "HSE06", "program": "our DFT code", "structure_from": "HSE06", "calculation": "the dielectric response", "qualified_as": {"refractive index": "of the electrons alone, at long wavelengths", "birefringence": "of the electrons alone, at long wavelengths; in size"}, "values": {"static permittivity": 11.9, "electronic permittivity": 9.6, "refractive index": 3.1, "birefringence": 0.0149}, "details": {"static permittivity": "a mean over directions, with 11.8 along a and 12 along c of the calculated I-42d cell", "electronic permittivity": "a mean over directions, with 9.57 along a and 9.67 along c of the calculated I-42d cell", "refractive index": "a mean over directions, with 3.09 along a and 3.11 along c of the calculated I-42d cell"}, "vCPU_hours": 15, "longest_run": "Our DFT code, r²SCAN DFPT permittivity and Born charges with their ground state (8 atoms, 432 k-points, 1,344-point non-uniform k-mesh for the field's response in a reduced basis): 13 min on 16 vCPUs (Intel Xeon)"}, {"method": "HSE06", "program": "our DFT code", "structure_from": "r²SCAN", "calculation": "the electrons' response", "qualified_as": {"electronic permittivity": "on the structure from r²SCAN", "refractive index": "on the structure from r²SCAN, of the electrons alone, at long wavelengths", "birefringence": "on the structure from r²SCAN, of the electrons alone, at long wavelengths; in size"}, "values": {"electronic permittivity": 9.71, "refractive index": 3.12, "birefringence": 0.00844}, "details": {"electronic permittivity": "a mean over directions, with 9.69 along a and 9.74 along c of the calculated I-42d cell", "refractive index": "a mean over directions, with 3.11 along a and 3.12 along c of the calculated I-42d cell"}, "vCPU_hours": 11, "longest_run": "Our DFT code, r²SCAN DFPT permittivity and Born charges with their ground state (8 atoms, 600 k-points, 1,152-point non-uniform k-mesh for the field's response in a reduced basis): 11 min on 16 vCPUs (Intel Xeon)"}, {"method": "HSE06+D3", "program": "our DFT code", "structure_from": "HSE06+D3", "calculation": "the dielectric response", "qualified_as": {"refractive index": "of the electrons alone, at long wavelengths", "birefringence": "of the electrons alone, at long wavelengths; in size"}, "caution": "Some of these results are doubtful; see the notes after them.", "values": {"static permittivity": 11.5, "electronic permittivity": 9.47, "refractive index": 3.08, "birefringence": 0.00946}, "details": {"static permittivity": "a mean over directions, with 11.4 along a and 11.7 along c of the calculated I-42d cell", "electronic permittivity": "a mean over directions, with 9.45 along a and 9.51 along c of the calculated I-42d cell", "refractive index": "a mean over directions, with 3.07 along a and 3.08 along c of the calculated I-42d cell"}, "vCPU_hours": 41, "longest_run": "Our DFT code, HSE06 DFPT permittivity and Born charges with their ground state (8 atoms, 245 k-points): 65 min on 32 vCPUs (Intel Xeon)"}, {"method": "HSEsol", "program": "our DFT code", "structure_from": "HSEsol", "calculation": "the dielectric response", "qualified_as": {"refractive index": "of the electrons alone, at long wavelengths", "birefringence": "of the electrons alone, at long wavelengths; in size"}, "values": {"static permittivity": 11.8, "electronic permittivity": 9.73, "refractive index": 3.12, "birefringence": 0.0098}, "details": {"static permittivity": "a mean over directions, with 11.7 along a and 12 along c of the calculated I-42d cell", "electronic permittivity": "a mean over directions, with 9.71 along a and 9.77 along c of the calculated I-42d cell", "refractive index": "a mean over directions, with 3.12 along a and 3.13 along c of the calculated I-42d cell"}, "vCPU_hours": 12, "longest_run": "Our DFT code, HSEsol DFPT Γ-point phonons with their ground state (8 atoms, 32 k-points): 12 min on 16 vCPUs (Intel Xeon)"}, {"method": "PBE0", "program": "our DFT code", "structure_from": "PBE0", "calculation": "the dielectric response", "qualified_as": {"refractive index": "of the electrons alone, at long wavelengths", "birefringence": "of the electrons alone, at long wavelengths; in size"}, "caution": "Some of these results are doubtful; see the notes after them.", "values": {"static permittivity": 11.6, "electronic permittivity": 9.36, "refractive index": 3.06, "birefringence": 0.0138}, "details": {"static permittivity": "a mean over directions, with 11.5 along a and 11.7 along c of the calculated I-42d cell", "electronic permittivity": "a mean over directions, with 9.34 along a and 9.42 along c of the calculated I-42d cell", "refractive index": "a mean over directions, with 3.06 along a and 3.07 along c of the calculated I-42d cell"}, "vCPU_hours": 16, "longest_run": "Our DFT code, PBE0 DFPT permittivity and Born charges with their ground state (8 atoms, 6×6×6 k-mesh): 11 min on 32 vCPUs (Intel Xeon)"}, {"method": "r²SCAN with independent particles and HSE06's gap", "program": "our DFT code", "structure_from": "r²SCAN", "calculation": "an absorption spectrum", "qualified_as": {"electronic permittivity": "a mean over directions", "refractive index": "at long wavelengths; a mean over directions", "birefringence": "at long wavelengths; in size"}, "values": {"electronic permittivity": 9.88, "refractive index": 3.14, "birefringence": 0.0218}, "vCPU_hours": 0.21, "longest_run": "Our DFT code, r²SCAN single point with independent-particle optics (8 atoms, 5×5×5 k-mesh, 35 empty bands): 71 s on 4 vCPUs (AMD EPYC)"}, {"method": "r²SCAN0", "program": "our DFT code", "structure_from": "r²SCAN0", "calculation": "the dielectric response", "qualified_as": {"refractive index": "of the electrons alone, at long wavelengths", "birefringence": "of the electrons alone, at long wavelengths; in size"}, "caution": "Some of these results are doubtful; see the notes after them.", "values": {"static permittivity": 11.1, "electronic permittivity": 8.9, "refractive index": 2.98, "birefringence": 0.0129}, "details": {"static permittivity": "a mean over directions, with 11 along a and 11.2 along c of the calculated I-42d cell", "electronic permittivity": "a mean over directions, with 8.88 along a and 8.96 along c of the calculated I-42d cell", "refractive index": "a mean over directions, with 2.98 along a and 2.99 along c of the calculated I-42d cell"}, "vCPU_hours": 15, "longest_run": "Our DFT code, r²SCAN0 DFPT permittivity and Born charges with their ground state (8 atoms, 6×6×6 k-mesh): 11 min on 32 vCPUs (Intel Xeon)"}, {"method": "r²SCANh", "program": "our DFT code", "structure_from": "r²SCANh", "calculation": "the dielectric response", "qualified_as": {"refractive index": "of the electrons alone, at long wavelengths", "birefringence": "of the electrons alone, at long wavelengths; in size"}, "caution": "Some of these results are doubtful; see the notes after them.", "values": {"static permittivity": 12.0, "electronic permittivity": 9.73, "refractive index": 3.12, "birefringence": 0.0084}, "details": {"static permittivity": "a mean over directions, with 11.9 along a and 12.1 along c of the calculated I-42d cell", "electronic permittivity": "a mean over directions, with 9.72 along a and 9.77 along c of the calculated I-42d cell", "refractive index": "a mean over directions, with 3.12 along a and 3.13 along c of the calculated I-42d cell"}, "vCPU_hours": 13, "longest_run": "Our DFT code, r²SCAN DFPT permittivity and Born charges with their ground state (8 atoms, 600 k-points, 1,152-point non-uniform k-mesh for the field's response in a reduced basis): 9.9 min on 16 vCPUs (Intel Xeon)"}], "GW and the Bethe–Salpeter equation": [{"method": "r²SCAN with independent particles and G₀W₀'s gap", "program": "our DFT code", "structure_from": "r²SCAN", "calculation": "an absorption spectrum", "qualified_as": {"electronic permittivity": "a mean over directions", "refractive index": "at long wavelengths; a mean over directions", "birefringence": "at long wavelengths; in size"}, "notes": ["A shift to G₀W₀'s gap, with no excitons to draw the absorption back down, tends to make the index and its dispersion too low, most where the gap is wide."], "values": {"electronic permittivity": 9.91, "refractive index": 3.15, "birefringence": 0.0218}, "vCPU_hours": 7.2, "longest_run": "Our DFT code, G₀W₀@r²SCAN quasiparticle energies with their ground state (8 atoms, 4 k-points, 1,773 bands, 260 eV screening cutoff): 22 min on 4 vCPUs (Intel Xeon)"}]}, "without_a_value": [{"methods": ["the dielectric response, on BLYP in our DFT code"], "why": "It ran, and gave no value of this that we count. Its report says: This tool's values are printed only as calculated, and are too unsure to count as results. In BLYP the least direct gap is only 0.28 eV, which is under the limit that we set for relying on the response to a field."}], "notes_on_the_results": {"notes_on_several_methods": [{"methods": ["LDA", "PBE+D3", "revPBE+D3", "r²SCAN in our DFT code, on the structure from r²SCAN", "r²SCAN+D3"], "note": "The k-mesh may be coarse for the vibrations. It wasn't refined further, since a small error in their forces would change the static permittivity by under 4%."}, {"methods": ["B3LYP", "HSE06+D3", "PBE0", "r²SCAN0", "r²SCANh"], "note": "The field's k-mesh was a little too coarse. So the response is corrected by two thirds of the change that r²SCAN shows from that mesh to a converged one, since HSE06's electronic permittivity changed by about that share in our tests."}]}}